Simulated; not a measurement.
{"formula": "SiC", "space_group": "P3m1", "property": "self-trapping of a carrier as a small polaron", "of": {"carrier": "hole"}, "method": {"name": "r²SCAN supercell at one k-point, searched from several distortions in PBEsol, with the carrier's self-interaction avoided by taking its energy from an orbital of the distorted, neutral cell and its forces from a run with a twentieth of it", "program": "VASP 6.6.1, with our DFT code for the permittivities", "known_error": "In 34 cases in oxides and halides, of which only three were free holes, it agreed with measurement on whether a carrier traps itself."}, "notes": ["The supercell has 120 atoms, and its images lie 10.7 Å apart. In that cell, at one mean-value k-point, away from Γ, VASP relaxed three starting distortions with PBEsol, in which none bound the hole, and then the likeliest of them with r²SCAN. In r²SCAN, at that k-point, the undistorted cell's highest filled orbital is 84% on C and 16% on Si, counting only what lies within spheres about the atoms.", "Only a few of the crystal's bonds and sites were distorted, so a trap elsewhere isn't ruled out.", "The remaining notes are on the crystal's structure and ground state.", "The gap in r²SCAN is typically 20 to 30% too narrow, by our tests."], "caution": "Some of these results are doubtful; see the notes after them.", "structure": {"cell": {"a": 3.078, "c": 12.593}, "sites": [["Si", "1a", 0, 0, 0], ["Si", "1a", 0, 0, 0.4005], ["Si", "1b", "1/3", "2/3", 0.2001], ["Si", "1b", "1/3", "2/3", 0.6005], ["Si", "1c", "2/3", "1/3", 0.8003], ["C", "1a", 0, 0, 0.15], ["C", "1a", 0, 0, 0.5509], ["C", "1b", "1/3", "2/3", 0.3505], ["C", "1b", "1/3", "2/3", 0.7505], ["C", "1c", "2/3", "1/3", 0.9503]], "relaxed_in": "r²SCAN", "starting_structure": "a calculated one from the Materials Project"}, "values": {"trapping_energy_eV": 0.0}, "ground_state": {"method": "r²SCAN", "program": "our DFT code", "energy_above_hull_meV_per_atom": 0, "magnetic_order": "none"}, "notes_on_the_results": {"notes": ["No self-trapped hole was found. From the likeliest starting structure it spread too far to count as localised in both functionals, even when the forces that it exerts on the atoms were artificially increased. So the trapping energy is given as 0. A large polaron, wider than the cell, isn't ruled out.", "A starting distortion around a single atom was calculated for C, and for no other element. A lower state may have been missed, since the starting structures covered three of the five sites of C.", "Another form of this crystal is 1 meV per atom lower, so this one may be unstable to a distortion that this supercell can't hold.", "The remaining notes are on the crystal's structure and ground state.", "Another structure of this formula is level with the crystal within the error of its estimate. The estimate rests on a stored DFT result in VASP's r²SCAN, shifted by a fit to the scale of our DFT code's r²SCAN. Only the shift depends on a structure that a learned potential relaxed."]}, "run_times": {"this_property": ["Our DFT code, r²SCAN single point (10 atoms, 144 k-points): 7 s on 4 vCPUs (AMD EPYC).", "Our DFT code, r²SCAN DFPT Γ-point phonons, permittivity and Born charges with their ground state (10 atoms, 144 k-points, further k-points of its own for the field's response): 15 s on 16 vCPUs (AMD EPYC)."]}}